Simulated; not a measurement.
{"formula": "Li2Mn2Br7", "space_group": "C2/m", "property": "effective masses", "method": {"name": "r²SCAN+U+rVV10 without spin–orbit coupling or phonons, as the bare bands' conductivity masses, averaged over each edge's carriers at 300 K", "program": "The DFT code and BoltzTraP2 26.3.1", "known_error": "We have no test on magnets, whose masses depend strongly on the functional and the U."}, "notes": ["A carrier's mass is the harmonic mean over directions.", "The distance to the next band is the least at one k-point, among the states within 0.1 eV of the edge.", "The masses are averaged over magnetic domains.", "The moments are held in their order, which a real crystal may have lost at 300 K. Another order, even of nearly the same energy, can halve or double a heavy mass.", "These masses can depend strongly on the U, and with the same U two codes differed by a quarter in one of our tests. Real carriers in such a crystal may hop as small polarons, which are left out.", "The remaining notes are on the crystal's structure and ground state.", "In our tests on five chlorides and bromides, the gap in r²SCAN with a U was up to 1.5 eV too narrow.", "r²SCAN+U+rVV10 can choose the wrong magnetic order, or give one to a crystal that really has none."], "caution": "Some of these results are doubtful; see the notes after them.", "values": {"electron_mass_mₑ": 1.7, "electron_masses_by_direction_mₑ": {"at 3° from [101]": 0.99, "along b": 2.5, "at 7° from [10−1]": 3.1}, "electron_density_of_states_mass_mₑ": 2.1, "effective_density_of_conduction_states_at_300_K_per_cm3": 7.5e+19, "distance_to_the_next_conduction_band_of_its_spin_eV": 3.1, "hole_mass_mₑ": 1.3, "hole_masses_by_direction_mₑ": {"at 16° from a": 0.65, "at 16° from the normal to the ab plane": 1.8, "along b": 5.9}, "hole_density_of_states_mass_mₑ": 2.9, "effective_density_of_valence_states_at_300_K_per_cm3": 1.2e+20, "distance_to_the_next_valence_band_of_its_spin_eV": 0.06}, "structure": {"cell": {"a": 7.971, "b": 12.065, "c": 6.712, "beta": 87.65}, "sites": [["Li", "4g", 0, 0.2766, 0], ["Mn", "4i", 0.2924, 0, 0.6292], ["Br", "2c", 0, 0, 0.5], ["Br", "4i", 0.4031, 0, 0.2584], ["Br", "8j", 0.2471, 0.1894, 0.7688]], "relaxed_in": "r²SCAN+U+rVV10 (U = 1.7 eV on Mn)", "starting_structure": "a calculated one from the Alexandria database"}, "ground_state": {"method": "r²SCAN+U+rVV10", "program": "dft", "energy_above_hull_meV_per_atom": 119, "magnetic_order": "antiferromagnetic"}, "notes_on_the_results": {"notes": ["The gap of these bands, 0.52 eV, is well under HSE06's, 0.90, so their edges may be other states than the real ones, or have other shapes.", "The real crystal may be a metal, without these band edges.", "The magnetic cell is twice as large as the crystal's primitive cell. That folds the bands, so the next band can be the same one, brought from another wavevector."]}, "run_times": {"this_property": ["r²SCAN+U+rVV10 single point with band energies, 6 runs (22 atoms, 80 k-points, spin-polarised): from 48 s (bands at 46 k-points) to 3.5 min (bands at 270 k-points) on 16 vCPUs, summing to 11 min.", "BoltzTraP2, band interpolation and Boltzmann transport (22 atoms, 14 bands, 549 irreducible k-points): 10 s on 4 vCPUs (AMD EPYC).", "Together these used 3.0 vCPU-hours."]}}